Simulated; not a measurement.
{"formula": "Er2Os3Ga10", "space_group": "P4/mbm", "property": "orbital make-up of the electronic states", "method": {"name": "r²SCAN, with Löwdin's projections of the states", "program": "our DFT code", "known_error": "In our tests on 61 crystals, our DFT code and VASP agreed within 0.05 eV on a centre and 1 point on a share nine times in ten, but another choice of orbitals often changes a share by 10 to 60% of itself, and typically moves a centre by 0.1 eV, or by 0.3 for an early metal's d and 0.7 for a metal's p."}, "notes": ["Our DFT code projects the states on free atoms' orbitals, made orthogonal by Löwdin's method, and our own script averages over energy, so counts and shares are approximate.", "A shell's centre is the mean energy of the middle 80% of its filled states, over all its element's atoms, and its marks are the means around their 10% and 90% points. Its count includes its share of the bonds, so a formally empty shell has one too.", "Energies are from the Fermi level, and states are counted down to −12 eV, or −17 for Er 5d, Ga 4s and Ga 4p. A shell may have gaps between its marks, so its centre is a mean and needn't be a level. Weight in a distant band can pull a mark far out, and the centre too.", "Densities of states are of both spins, and are converged to about 5%, except beside narrow peaks and in dips. Those at the Fermi level are averaged over about 0.1 eV, so beside a steep edge they take in its tail.", "The rest of the states lies in shells that aren't named, such as most elements' outer s, or in no orbital, as between the atoms. Most metals' empty p shells aren't projected on, so their neighbours' counts and shares take in part of that weight.", "The d shell of Er is wide enough to take in part of the neighbours' states, so its weight in the filled states and at the Fermi level can be too high.", "These states are calculated without spin–orbit coupling, which would split Os 5d.", "The remaining notes are on the crystal's structure and ground state.", "Er is calculated as trivalent, with its 4f electrons held in the core, so their moment and levels are left out. Its PAW file is pslibrary's, regenerated with an added f projector that was set by agreement with VASP.", "The ground state's values with spin–orbit coupling are our DFT code's without it, plus the changes that VASP finds in r²SCAN, since our DFT code can't add it with our PAW files that hold 4f electrons in the core."], "values": {"filled_shells": {"Er 5d": {"electrons_per_atom": 2.3, "centre_eV": -3.0, "lower_mark_eV": -7.5, "upper_mark_eV": -0.8}, "Os 5d": {"electrons_per_atom": 7.1, "centre_eV": -2.5, "lower_mark_eV": -5.2, "upper_mark_eV": -0.9}, "Ga 4s": {"electrons_per_atom": 1.0, "centre_eV": -7.15, "lower_mark_eV": -10.5, "upper_mark_eV": -3.1}, "Ga 4p": {"electrons_per_atom": 2.1, "centre_eV": -3.9, "lower_mark_eV": -8.8, "upper_mark_eV": -0.9}}, "states_at_the_fermi_level_per_eV_per_atom": 0.19, "mean_states_per_eV_per_atom_in_ranges_from_the_fermi_level": {"−1.5 to 0 eV": 0.5, "−0.3 to 0 eV": 0.29, "0 to 0.3 eV": 0.13, "0 to 1.5 eV": 0.23}, "shares_at_the_fermi_level_percent": {"Os 5d": 42, "Ga 4p": 37, "Er 5d": 11, "Ga 4s": 6, "the rest": 4}, "states_at_the_fermi_level_per_eV_per_atom_of_its_element": {"Er 5d": 0.15, "Os 5d": 0.4, "Ga 4s": 0.018, "Ga 4p": 0.11}}, "structure": {"cell": {"a": 8.806, "c": 6.355}, "sites": [["Er", "4g", 0.1829, 0.6829, 0], ["Os", "2a", 0, 0, 0], ["Os", "4h", 0.1787, 0.6787, 0.5], ["Ga", "4f", 0, 0.5, 0.2844], ["Ga", "16l", 0.061, 0.2069, 0.2935]], "relaxed_in": "r²SCAN", "starting_structure": "a calculated one from the Materials Project"}, "ground_state": {"method": "r²SCAN", "program": "our DFT code", "energy_above_hull_meV_per_atom": 0, "magnetic_order_without_4f_moments": "none"}, "notes_on_the_results": {"notes": ["Within 1.5 eV of the Fermi level the density of states, per eV and atom and averaged over about 0.1 eV, is highest (0.82) at −1.25 eV. Within 1.5 eV of the Fermi level it is lowest (0.13) at +0.15 eV."]}, "run_times": {"this_property": ["Our DFT code, r²SCAN single point with density of states (30 atoms, 96 k-points, 704-point k-mesh for the density of states): 2.1 min on 16 vCPUs (AMD EPYC)."]}}